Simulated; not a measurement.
{"material": "amorphous Al₅₂Ti₂₆Zr₁₃Bi₉ oxide", "family": "optical oxide films and glasses", "design": {"base": "Al", "second": "Ti", "second_percent": 26, "third": "Zr", "third_percent": 13, "fourth": "Bi", "fourth_percent": 9}, "nominal_atomic_percent": {"Al": 19.29, "Bi": 3.34, "O": 62.89, "Ti": 9.65, "Zr": 4.82}, "method": "One cell of this glass, which learned potentials quenched from the melt and DFT then relaxed. One cell's values scatter about the glass's. Springs kept the hot anions from pairing. So fast a quench leaves more disorder than a real glass has, and the composition may really crystallise or unmix. VASP then calculated the cells in r²SCAN+rVV10 at one k-point, without spin. A learned potential proposes how the ions follow a strain or a field, and directions in which it slides are pinned. That can leave one cell's modulus a fifth too high. The moduli are Voigt's averages, an upper bound. Neighbours are counted within 1.32 times the cation's usual distance to its three nearest anions, and their means are over the cations. The mean bond length averages each kind of bond's median. The formation energy is from the elements' crystals and molecules, with no correction. The electrons' responses are plain r²SCAN's. The spectrum is of independent electrons on a finer mesh, with the empty bands raised by HSE06's shift. Tauc's line is fitted where α is 30,000 to 200,000 per cm, and no gap is given where it ends well below the cells' lowest transitions. The index is at 633 nm, from ε∞ in a finite field, with that spectrum's dispersion.", "check_against_measurements": {"summary": "Against measurements on dense films and bulk glasses of oxides and oxynitrides, this method's mean error, and its root-mean-square error in a change, were: density 1% low and 5% (45 cases); Young's modulus 18% low and 21% (29 cases); index 1% high and 3% (34 cases); dielectric constant κ 3% low and 37% (76 cases); Tauc gap 13% low and 23% (31 cases, and 1 with no value). Over amorphous materials of all sorts, they were 1% high and 2% for 50 bond lengths, and 1% high and 13% for 53 coordination numbers. No formation energy or thermal conductivity was compared.", "properties": {"density": {"bar": "met", "least_change_taken_as_resolved": "12%"}, "Young's modulus": {"bar": "missed, with an error in a change of 21% (23% among films), against a bar of 11% and 64% for predicting no change", "least_change_taken_as_resolved": "26%"}, "refractive index": {"bar": "missed, with an error in a change of 4.1% among films, against a bar of 3.5% and 19% for predicting no change", "least_change_taken_as_resolved": "7%"}, "dielectric constant κ": {"bar": "missed, with an error in a change of 37% (45% among films), against a bar of 15% and 90% for predicting no change", "least_change_taken_as_resolved": "57%"}, "Tauc gap": {"bar": "missed, with an error in a change of 23%, against a bar of 9% and 39% for predicting no change", "least_change_taken_as_resolved": "26%"}, "mean bond length": {"bar": "missed, with an error in a change of 2.7% among films, against a bar of 2% and 22% for predicting no change", "least_change_taken_as_resolved": "4%"}, "mean coordination number": {"bar": "missed, with an error in a change of 13% (15% among films), against a bar of 10% and 69% for predicting no change", "least_change_taken_as_resolved": "17%"}}}, "atoms_in_the_cell": {"Al": 20, "Bi": 4, "O": 64, "Ti": 9, "Zr": 5}, "density_g_per_cm3": 4.526, "youngs_modulus_gpa": 122.387, "mean_coordination": 5.211, "mean_bond_length_angstrom": 1.945, "formation_energy_ev_per_atom": -3.124, "static_dielectric_constant": 15.569, "refractive_index": 2.027, "tauc_gap_ev": 4.38, "bulk_modulus_gpa": 99.25, "shear_modulus_gpa": 47.273, "electronic_dielectric_constant": 3.959, "hse06_gap_between_levels_at_gamma_ev": 4.337, "failures": [], "structure_from_the_learned_potential": {"cubic_cell_side_angstrom": 10.661, "positions_angstrom": {"Al": [[7.027, 0.704, 4.88], [1.285, 2.232, 4.643], [8.653, 5.193, 9.712], [2.492, 2.383, 7.215], [9.705, 0.368, 6.101], [10.489, 9.129, 8.328], [0.639, 4.988, 2.583], [1.876, 5.007, 4.857], [0.331, 6.712, 10.589], [4.66, 5.985, 2.523], [5.07, 8.946, 3.694], [2.327, 7.421, 8.255], [1.579, 7.824, 2.626], [5.72, 6.742, 8.597], [4.39, 7.028, 5.586], [2.099, 0.084, 9.47], [8.398, 2.976, 6.936], [7.413, 9.414, 9.111], [3.971, 0.783, 4.837], [3.834, 5.051, 7.327]], "Bi": [[10.159, 1.961, 9.394], [5.737, 3.578, 5.546], [4.597, 10.14, 7.725], [2.833, 4.857, 0.03]], "O": [[6.868, 0.674, 0.995], [3.082, 1.021, 8.309], [10.276, 5.753, 9.271], [7.453, 5.034, 4.288], [6.151, 10.41, 3.681], [7.772, 3.909, 0.065], [2.933, 7.918, 6.303], [3.476, 5.383, 5.474], [5.829, 8.697, 2.027], [1.14, 2.985, 8.451], [9.953, 10.611, 1.466], [8.308, 0.605, 3.394], [1.4, 1.171, 3.052], [10.336, 8.375, 10.009], [4.015, 3.312, 7.195], [0.222, 7.531, 1.546], [8.095, 10.23, 5.736], [0.418, 0.102, 8.9], [8.525, 6.254, 0.615], [9.308, 4.324, 6.134], [0.786, 5.058, 0.86], [1.322, 3.756, 3.65], [0.624, 7.634, 7.713], [6.618, 3.111, 2.552], [6.732, 3.172, 7.578], [2.51, 1.355, 5.663], [4.094, 7.538, 8.663], [0.507, 5.988, 5.609], [5.273, 6.105, 6.881], [10.329, 1.454, 4.815], [2.239, 5.561, 7.886], [9.33, 1.527, 7.39], [4.658, 5.101, 9.11], [9.503, 2.865, 2.213], [8.74, 9.286, 7.999], [7.896, 9.075, 0.101], [4.236, 10.136, 10.291], [7.524, 2.31, 5.4], [4.546, 2.27, 4.056], [5.806, 8.414, 5.43], [0.89, 8.782, 3.881], [3.636, 10.033, 3.867], [9.157, 3.788, 8.479], [2.049, 6.824, 10.057], [6.37, 5.927, 2.021], [6.525, 8.313, 7.984], [6.325, 0.205, 9.022], [4.229, 1.034, 1.72], [8.352, 8.464, 2.35], [1.466, 3.558, 6.074], [9.668, 5.386, 3.143], [1.795, 6.183, 3.314], [0.141, 9.744, 6.489], [8.605, 7.3, 5.709], [7.167, 5.673, 8.881], [2.342, 9.07, 9.106], [5.144, 2.661, 10.661], [1.912, 0.747, 0.419], [2.572, 8.945, 1.624], [4.071, 4.311, 2.319], [3.727, 6.492, 1.146], [4.436, 7.203, 3.783], [5.838, 7.486, 10.362], [5.36, 0.671, 5.969]], "Ti": [[7.507, 8.553, 6.347], [4.929, 2.727, 2.282], [9.678, 8.902, 1.0], [2.558, 0.193, 1.993], [9.943, 1.281, 2.846], [8.984, 5.638, 4.886], [5.408, 0.824, 0.03], [7.32, 10.071, 2.251], [7.053, 7.422, 1.071]], "Zr": [[8.021, 4.48, 2.099], [0.295, 4.8, 7.515], [0.998, 8.086, 5.683], [6.21, 3.845, 9.345], [3.752, 8.181, 10.609]]}}, "structure_relaxed_by_dft": {"cubic_cell_side_angstrom": 10.643, "positions_angstrom": {"Al": [[6.998, 0.695, 4.884], [1.287, 2.23, 4.651], [8.641, 5.196, 9.688], [2.494, 2.377, 7.222], [9.69, 0.369, 6.099], [10.477, 9.111, 8.317], [0.646, 4.973, 2.578], [1.875, 4.994, 4.854], [0.326, 6.684, 10.584], [4.651, 5.967, 2.511], [5.082, 8.932, 3.676], [2.311, 7.402, 8.232], [1.579, 7.815, 2.639], [5.711, 6.743, 8.576], [4.39, 7.02, 5.565], [2.093, 0.079, 9.479], [8.377, 2.964, 6.916], [7.391, 9.408, 9.099], [3.968, 0.782, 4.843], [3.829, 5.046, 7.309]], "Bi": [[10.126, 1.96, 9.407], [5.739, 3.609, 5.503], [4.562, 10.078, 7.723], [2.834, 4.827, 10.624]], "O": [[6.837, 0.697, 0.993], [3.064, 1.023, 8.319], [10.264, 5.743, 9.258], [7.442, 5.04, 4.293], [6.166, 10.385, 3.657], [7.761, 3.907, 0.058], [2.919, 7.898, 6.281], [3.478, 5.37, 5.456], [5.827, 8.684, 2.01], [1.142, 2.992, 8.456], [9.899, 10.593, 1.459], [8.296, 0.623, 3.388], [1.402, 1.171, 3.068], [10.308, 8.344, 9.99], [4.017, 3.31, 7.188], [0.232, 7.513, 1.554], [8.098, 10.206, 5.712], [0.404, 0.093, 8.915], [8.533, 6.253, 0.61], [9.301, 4.299, 6.113], [0.779, 5.039, 0.855], [1.32, 3.746, 3.649], [0.61, 7.608, 7.689], [6.608, 3.123, 2.549], [6.716, 3.199, 7.541], [2.51, 1.349, 5.669], [4.085, 7.543, 8.624], [0.51, 5.964, 5.605], [5.27, 6.093, 6.865], [10.308, 1.454, 4.818], [2.242, 5.547, 7.889], [9.294, 1.513, 7.392], [4.649, 5.112, 9.106], [9.497, 2.861, 2.2], [8.72, 9.248, 7.986], [7.882, 9.087, 0.112], [4.203, 10.118, 10.252], [7.51, 2.301, 5.388], [4.545, 2.257, 4.051], [5.808, 8.389, 5.409], [0.87, 8.801, 3.866], [3.642, 10.027, 3.843], [9.135, 3.791, 8.457], [2.042, 6.815, 10.041], [6.364, 5.922, 2.01], [6.494, 8.322, 7.963], [6.299, 0.203, 9.01], [4.21, 1.026, 1.705], [8.342, 8.436, 2.349], [1.468, 3.548, 6.073], [9.66, 5.377, 3.142], [1.786, 6.178, 3.319], [0.155, 9.737, 6.49], [8.644, 7.304, 5.712], [7.163, 5.684, 8.852], [2.317, 9.05, 9.077], [5.126, 2.677, 10.636], [1.882, 0.706, 0.457], [2.585, 8.905, 1.635], [4.06, 4.296, 2.328], [3.735, 6.458, 1.12], [4.429, 7.196, 3.76], [5.83, 7.493, 10.328], [5.361, 0.635, 5.956]], "Ti": [[7.515, 8.544, 6.341], [4.92, 2.717, 2.276], [9.67, 8.867, 1.0], [2.555, 0.165, 2.031], [9.936, 1.279, 2.847], [8.985, 5.63, 4.888], [5.373, 0.835, 0.025], [7.35, 10.074, 2.228], [7.04, 7.422, 1.066]], "Zr": [[8.021, 4.483, 2.086], [0.283, 4.783, 7.507], [0.978, 8.07, 5.664], [6.202, 3.85, 9.314], [3.739, 8.157, 10.586]]}}, "run_times": ["melt and quench on the learned potential PET-MAD-S 1.6, 6 runs (97 to 102 atoms): 3,763 to 6,935 s each on 4 vCPUs (AMD EPYC, Intel Xeon).", "r²SCAN+rVV10 relaxation in VASP, 6 runs (97 to 102 atoms): 275 to 1,295 s each on 16 vCPUs (AMD EPYC, Intel Xeon).", "r²SCAN response to a field in VASP, 4 runs (100 to 102 atoms): 735 to 1,554 s each on 16 vCPUs (AMD EPYC, Intel Xeon).", "r²SCAN+rVV10 force constants in VASP, 4 runs (100 to 102 atoms): 442 to 981 s each on 16 vCPUs (AMD EPYC, Intel Xeon).", "r²SCAN+rVV10 elastic constants in VASP, 6 runs (97 to 102 atoms): 820 to 1,213 s each on 16 vCPUs (AMD EPYC, Intel Xeon).", "HSE06 levels in VASP, 4 runs (100 to 102 atoms): 137 to 221 s each on 16 vCPUs (AMD EPYC, Intel Xeon).", "r²SCAN optical spectrum in VASP, 4 runs (100 to 102 atoms): 489 to 627 s each on 16 vCPUs (AMD EPYC, Intel Xeon).", "r²SCAN response to a field in VASP (again, by damped steps, as the Born charges had missed their sum rule) (102 atoms): 1,327 s on 16 vCPUs (Intel Xeon)."]}